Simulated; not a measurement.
{"formula": "RaAg2SnSe4", "space_group": "I222", "property": "effective masses", "method": {"name": "r²SCAN+rVV10 without spin–orbit coupling or phonons, as the bare bands' conductivity masses, averaged over each edge's carriers at 300 K", "program": "The DFT code and BoltzTraP2 26.3.1"}, "notes": ["A carrier's mass is the harmonic mean over directions.", "The distance to the next band is the least at one k-point, among the states within 0.1 eV of the edge.", "Coordinates of k are in the reciprocal axes of the conventional cell.", "The remaining notes are on the crystal's structure and ground state.", "Nearly all the compounds of Ra from which the hull is built are copies of like elements' compounds, so a missing competing phase is likelier than usual.", "r²SCAN+rVV10 puts Cu's and Ag's filled d levels too high, so such a compound's gap is typically 0.6 to 1.1 eV too narrow, and can close."], "caution": "Some of these results are doubtful; see the notes after them.", "values": {"electron_mass_mₑ": 0.27, "electron_masses_by_direction_mₑ": {"along a": 0.19, "along b": 0.29, "along c": 0.41}, "electron_density_of_states_mass_mₑ": 0.27, "effective_density_of_conduction_states_at_300_K_per_cm3": 3.6e+18, "conduction_bottom_at": "Γ", "distance_to_the_next_conduction_band_eV": 1.6, "hole_mass_mₑ": 0.4, "hole_masses_by_direction_mₑ": {"along b": 0.29, "along a": 0.4, "along c": 0.64}, "hole_density_of_states_mass_mₑ": 0.41, "effective_density_of_valence_states_at_300_K_per_cm3": 6.5e+18, "valence_top_at": "zone-boundary point k = (0, 0, 1)", "distance_to_the_next_valence_band_eV": 1.59}, "structure": {"cell": {"a": 7.107, "b": 7.594, "c": 8.534}, "sites": [["Ag", "4i", 0, 0, 0.3239], ["Ra", "2b", 0.5, 0, 0], ["Sn", "2d", 0, 0.5, 0], ["Se", "8k", 0.2052, 0.3058, 0.1713]], "relaxed_in": "r²SCAN+rVV10", "starting_structure": "a calculated one, made by putting other elements into a structure from the Materials Project or the Crystallography Open Database, with its cell estimated from like compounds, by learned potentials and a fit to DFT's volumes"}, "ground_state": {"method": "r²SCAN+rVV10", "program": "dft", "energy_above_hull_meV_per_atom": 0, "magnetic_order": "none"}, "notes_on_the_results": {"notes": ["The gap of these bands, 0.51 eV, is well under HSE06's with spin–orbit coupling, 1.00, so a light band's mass is probably too light."], "on_the_method": {"known_error": "These bands' gap is far from HSE06's, which our tests don't cover, and a light band's mass can then be off by a factor of two or more."}}, "run_times": {"this_property": ["r²SCAN+rVV10 single point with band energies (8 atoms, 108 k-points, bands at 46 k-points): 72 s on 4 vCPUs (Intel Xeon).", "r²SCAN+rVV10 single point with band energies, 5 runs (8 atoms, 108 k-points): from 18 s (bands at 147 k-points) to 58 s (bands at 320 k-points) on 16 vCPUs, summing to 3.5 min.", "BoltzTraP2, band interpolation and Boltzmann transport (8 atoms, 2 bands, 411 irreducible k-points): 18 s on 4 vCPUs (AMD EPYC).", "Together these used 63 vCPU-minutes."]}}